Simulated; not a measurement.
{"formula": "SmMn4Co8", "space_group": "I4/mmm", "property": "plasma frequency and Fermi velocity", "method": {"name": "r²SCAN", "program": "Our DFT code and BoltzTraP2 26.3.1", "known_error": "In our tests on 28 metals, its plasma frequencies missed the measured ones by 13% in the median and were mostly too high, most of all in the magnets Fe and FeSn, at 1.7 and 2.6 times the measured."}, "notes": ["BoltzTraP2 interpolated the bands from 120 irreducible k-points. The sums over the Fermi surface are at 300 K, without spin–orbit coupling. The plasma frequency is Drude's, unscreened. All electrons are taken to have one mean free path λ, which isn't calculated. Correlations that make electrons heavier are left out.", "These are the figures of the magnetic order that is given, and can change much with that order.", "The remaining notes are on the crystal's structure and ground state.", "Sm is calculated as trivalent, with its 4f electrons held in the core, so their moment and levels are left out. Its PAW file is pslibrary's, regenerated with an added f projector that was set by agreement with VASP.", "r²SCAN puts the magnetic metals Cr, Fe and Co too low in energy beside many of their compounds, so one that has been made can seem unstable, most of all where that element is among its competing phases.", "r²SCAN can give a metal moments that are too large, or that the real one lacks, and can choose the wrong order."], "values": {"plasma_frequency_eV": 2.97, "rms_fermi_velocity_1e5_m_per_s": 2.82, "resistivity_times_mean_free_path_1e-16_ohm_m2": 20.6, "lowest_plasma_frequency_eV": 2.81, "highest_plasma_frequency_eV": 3.25, "resistivity_times_mean_free_path_along_best_axis_1e-16_ohm_m2": 16.3, "resistivity_times_mean_free_path_along_worst_axis_1e-16_ohm_m2": 23.7, "spin_polarisation_of_current_percent": 70}, "structure": {"cell": {"a": 8.273, "c": 5.032}, "sites": [["Sm", "2a", 0, 0, 0], ["Mn", "8f", 0.25, 0.25, 0.25], ["Co", "8i", 0.3628, 0, 0], ["Co", "8j", 0.2742, 0.5, 0]], "relaxed_in": "r²SCAN", "starting_structure": "a calculated one from the Materials Project"}, "ground_state": {"method": "r²SCAN", "program": "our DFT code", "energy_above_hull_meV_per_atom": 209, "magnetic_order_without_4f_moments": "ferromagnetic"}, "notes_on_the_results": {"notes": ["The plasma frequency is 2.81 eV in the ab plane and 3.25 along c, with a root mean square of 2.97.", "The resistivity times λ is 23.7 × 10⁻¹⁶ Ω m² in the ab plane and 16.3 along c, with a harmonic mean of 20.6.", "The mean plasma frequency is 2.74 eV for the majority spin and 1.14 eV for the minority spin, which add in squares. In these sums the two spins have 0.20 and 0.35 states per eV and atom, with root-mean-square velocities of 4.31 and 1.37 × 10⁵ m/s. With one relaxation time, the current's spin polarisation is 70%, in favour of the majority spin."]}, "run_times": {"this_property": ["Our DFT code, r²SCAN single point with band energies, 4 runs (13 atoms, 500 k-points, spin-polarised): from 17 s (bands at 60 k-points) to 35 s (bands at 160 k-points) on 16 vCPUs (AMD EPYC), summing to 1.7 min.", "BoltzTraP2, band interpolation and Boltzmann transport, 2 runs (13 atoms, 20 bands): 8 s (60 irreducible k-points) and 9 s (120 irreducible k-points) on 4 vCPUs (AMD EPYC).", "Together these used 28 vCPU-minutes."]}}